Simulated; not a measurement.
{"formula": "Ag3Zn3In", "space_group": "P6_3/m", "property": "Bader charges", "method": {"name": "r²SCAN, with Bader's analysis of the density", "program": "our DFT code", "known_error": "In our tests on over 100 crystals, our DFT code's and VASP's mean charges of an element differed by 0.01 e in the median, and by about 0.3 e at most, in perchlorates, where our DFT code's match a calculation with all the electrons."}, "notes": ["A Bader charge is not an oxidation state: in a salt it's usually smaller, and in an alloy it also counts how the atoms share the space.", "Our own script averages the atoms' charges, and gives any maximum of the density on a bond between two like atoms of a non-metal or metalloid to those atoms.", "Electrons between the atoms, as in an electride, count as an atom's unless the density has a maximum there."], "structure": {"cell": {"a": 7.6, "c": 4.652}, "sites": [["Ag", "6h", 0.4544, 0.0922, 0.25], ["Zn", "6h", 0.0414, 0.8188, 0.25], ["In", "2c", "1/3", "2/3", 0.25]], "relaxed_in": "r²SCAN", "starting_structure": "a calculated one from the Alexandria database"}, "values": {"mean_charges_e": {"Ag": -0.26, "Zn": 0.15, "In": 0.35}, "mean_basin_volumes_Å3": {"Ag": 18.4, "Zn": 14.3, "In": 18.2}}, "ground_state": {"method": "r²SCAN", "program": "our DFT code", "energy_above_hull_meV_per_atom": 35, "magnetic_order": "none"}, "run_times": {"this_property": ["Our DFT code, r²SCAN single point with Bader charges (14 atoms, 539 k-points): 10 s on 16 vCPUs (Intel Xeon)."]}}